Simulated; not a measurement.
{"formula": "CaCu3Al2", "space_group": "Cmcm", "property": "orbital make-up of the electronic states", "method": {"name": "r²SCAN, with Löwdin's projections of the states", "program": "our DFT code", "known_error": "In our tests on 61 crystals, our DFT code and VASP agreed within 0.05 eV on a centre and 1 point on a share nine times in ten, but another choice of orbitals often changes a share by 10 to 60% of itself, and typically moves a centre by 0.1 eV, or by 0.3 for an early metal's d and 0.7 for a metal's p."}, "notes": ["Our DFT code projects the states on free atoms' orbitals, made orthogonal by Löwdin's method, and our own script averages over energy, so counts and shares are approximate.", "A shell's centre is the mean energy of the middle 80% of its filled states, over all its element's atoms, and its marks are the means around their 10% and 90% points. Its count includes its share of the bonds, so a formally empty shell has one too.", "Energies are from the Fermi level, and states are counted down to −12 eV, or −17 for Al 3p. A shell may have gaps between its marks, so its centre is a mean and needn't be a level. Weight in a distant band can pull a mark far out, and the centre too.", "Densities of states are of both spins, and are converged to about 5%, except beside narrow peaks and in dips. Those at the Fermi level are averaged over about 0.1 eV, so beside a steep edge they take in its tail.", "The rest of the states lies in shells that aren't named, such as most elements' outer s, or in no orbital, as between the atoms. Most metals' empty p shells aren't projected on, so their neighbours' counts and shares take in part of that weight.", "The empty d shell of Ca is projected on for the shares, and not for the counts.", "The d shell of Ca is wide enough to take in part of the neighbours' states, so its weight at the Fermi level can be too high."], "caution": "The crystal's structure or ground state is in some doubt; see the notes after the results.", "values": {"filled_shells": {"Cu 3d": {"electrons_per_atom": 9.8, "centre_eV": -3.4, "lower_mark_eV": -4.3, "upper_mark_eV": -2.5}, "Al 3p": {"electrons_per_atom": 2.9, "centre_eV": -3.21, "lower_mark_eV": -6.8, "upper_mark_eV": -0.5}}, "states_at_the_fermi_level_per_eV_per_atom": 0.36, "mean_states_per_eV_per_atom_in_ranges_from_the_fermi_level": {"−1.5 to 0 eV": 0.37, "−0.3 to 0 eV": 0.39, "0 to 0.3 eV": 0.36, "0 to 1.5 eV": 0.31}, "shares_at_the_fermi_level_percent": {"Al 3p": 38, "Ca 3d": 20, "Cu 3d": 12, "the rest": 31}, "states_at_the_fermi_level_per_eV_per_atom_of_its_element": {"Ca 3d": 0.43, "Cu 3d": 0.084, "Al 3p": 0.4}}, "structure": {"cell": {"a": 9.731, "b": 8.12, "c": 5.16}, "sites": [["Ca", "4c", 0, 0.1894, 0.25], ["Cu", "4c", 0, 0.5685, 0.25], ["Cu", "8g", 0.1918, 0.7673, 0.25], ["Al", "8e", 0.2856, 0, 0]], "relaxed_in": "r²SCAN", "starting_structure": "a calculated one from the Alexandria database"}, "ground_state": {"method": "r²SCAN", "program": "our DFT code", "energy_above_hull_meV_per_atom": 37, "magnetic_order": "none"}, "notes_on_the_results": {"notes": ["Within 1.5 eV of the Fermi level the density of states, per eV and atom and averaged over about 0.1 eV, is highest (0.45) at −1.10 eV. Within 1.5 eV of the Fermi level it is lowest (0.26) at +1.00 eV.", "The remaining notes are on the crystal's structure and ground state.", "Another structure of this formula, one built by analogy with a form of CeCu₃Al₂, in space group Cmmm, lies 24 meV per atom below the crystal."]}, "run_times": {"this_property": ["Our DFT code, r²SCAN single point with density of states, 2 runs (12 atoms, 252 k-points, 1,573-point k-mesh for the density of states): 55 to 62 s each on 16 vCPUs (Intel Xeon).", "Of these, the runs added for the analysis of the shells (methods run: r²SCAN) used 17 vCPU-minutes.", "Of these, the runs added for the analysis of the Fermi level (methods run: r²SCAN) used 15 vCPU-minutes.", "A calculation may also rest on runs that weren't added for it."]}}